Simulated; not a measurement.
{"formula": "Ag2FeInO4", "space_group": "P-3m1", "property": "Bader charges", "method": {"name": "r²SCAN+U (U = 2.5 eV on Fe), with Bader's analysis of the density", "program": "our DFT code", "known_error": "In our tests on over 100 crystals, our DFT code's and VASP's mean charges of an element differed by 0.01 e in the median, and by about 0.3 e at most, in perchlorates, where our DFT code's match a calculation with all the electrons."}, "notes": ["A Bader charge is not an oxidation state: in a salt it's usually smaller, and in an alloy it also counts how the atoms share the space.", "Our own script averages the atoms' charges, and gives any maximum of the density on a bond between two like atoms of a non-metal or metalloid to those atoms.", "The remaining notes are on the crystal's structure and ground state.", "In our tests on oxides, the gap in r²SCAN with a U missed measured ones by 0.5 eV on average, and was about as often too wide as too narrow.", "r²SCAN+U can choose the wrong magnetic order, or give one to a crystal that really has none."], "caution": "The crystal's structure or ground state is in some doubt; see the notes after the results.", "structure": {"cell": {"a": 3.168, "c": 12.535}, "sites": [["Ag", "2d", "1/3", "2/3", 0.2431], ["Fe", "1a", 0, 0, 0], ["In", "1b", 0, 0, 0.5], ["O", "2d", "1/3", "2/3", 0.0772], ["O", "2d", "1/3", "2/3", 0.4097]], "relaxed_in": "r²SCAN+U (U = 2.5 eV on Fe)", "starting_structure": "a calculated one from the Open Quantum Materials Database"}, "values": {"mean_charges_e": {"Ag": 0.52, "Fe": 1.92, "In": 1.95, "O": -1.23}, "mean_basin_volumes_Å3": {"Ag": 19.8, "Fe": 8.2, "In": 11.1, "O": 12.5}}, "ground_state": {"method": "r²SCAN+U", "program": "our DFT code", "energy_above_hull_meV_per_atom": 28, "magnetic_order": "antiferromagnetic"}, "notes_on_the_results": {"notes": ["The remaining notes are on the crystal's structure and ground state.", "In its magnetic order, a distortion shifts atoms by up to 0.01 Å, which is averaged out in the structure that is given."]}, "run_times": {"this_property": ["Our DFT code, r²SCAN+U single point with Bader charges (32 atoms, 144 k-points, spin-polarised): 53 s on 16 vCPUs (AMD EPYC)."]}}